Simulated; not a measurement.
{"formula": "TaNi9Ga2", "space_group": "P4/mmm", "property": "Bader charges", "method": {"name": "r²SCAN, with Bader's analysis of the density", "program": "our DFT code", "known_error": "In our tests on over 100 crystals, our DFT code's and VASP's mean charges of an element differed by 0.01 e in the median, and by about 0.3 e at most, in perchlorates, where our DFT code's match a calculation with all the electrons."}, "notes": ["Sites are numbered by element in the order of the structure's list, and are given only where an element's atoms differ by 0.05 e or more.", "A Bader charge is not an oxidation state: in a salt it's usually smaller, and in an alloy it also counts how the atoms share the space.", "Our own script averages the atoms' charges, and gives any maximum of the density on a bond between two like atoms of a non-metal or metalloid to those atoms.", "Electrons between the atoms, as in an electride, count as an atom's unless the density has a maximum there.", "The values leave out spin–orbit coupling."], "caution": "The crystal's structure or ground state is in some doubt; see the notes after the results.", "structure": {"cell": {"a": 3.586, "c": 10.597}, "sites": [["Ta", "1a", 0, 0, 0], ["Ni", "1c", 0.5, 0.5, 0], ["Ni", "2e", 0, 0.5, 0.5], ["Ni", "2h", 0.5, 0.5, 0.3363], ["Ni", "4i", 0, 0.5, 0.1707], ["Ga", "2g", 0, 0, 0.3383]], "relaxed_in": "r²SCAN", "starting_structure": "a calculated one, made by putting other elements into a structure from the Materials Project or the Crystallography Open Database and relaxing it with the learned potential PET-OMat"}, "values": {"mean_charges_e": {"Ta": 1.36, "Ni": -0.25, "Ga": 0.45}, "charges_of_unlike_sites_e": {"Ni1": -0.43, "Ni2": -0.16, "Ni3": -0.15, "Ni4": -0.3}, "mean_basin_volumes_Å3": {"Ta": 12.1, "Ni": 11.3, "Ga": 11.1}}, "ground_state": {"method": "r²SCAN", "program": "our DFT code", "energy_above_hull_meV_per_atom": 0, "magnetic_order": "ferromagnetic", "kind_of_order_is_decided_in_this_method": false}, "notes_on_the_results": {"notes": ["The remaining notes are on the crystal's structure and ground state.", "The magnetic order is undecided, since the lowest states are too close to rank with confidence. DFT often gives a metal weak moments that the real one lacks, so this one's may not be real."]}, "run_times": {"this_property": ["Our DFT code, r²SCAN single point with Bader charges (12 atoms, 784 k-points, spin-polarised): 49 s on 16 vCPUs (AMD EPYC)."]}}